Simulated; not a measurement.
{"formula": "LaY3Mg6", "space_group": "P2_1/m", "property": "plasma frequency and Fermi velocity", "method": {"name": "r²SCAN", "program": "The DFT code and BoltzTraP2 26.3.1", "known_error": "In our tests on 28 metals, its plasma frequencies missed the measured ones by 13% in the median and were mostly too high, most of all in the magnets Fe and FeSn, at 1.7 and 2.6 times the measured."}, "notes": ["BoltzTraP2 interpolated the bands from 2158 irreducible k-points. The sums over the Fermi surface are at 300 K, without spin–orbit coupling. The plasma frequency is Drude's, unscreened. All electrons are taken to have one mean free path λ, which isn't calculated. Correlations that make electrons heavier are left out.", "These are the figures of the magnetic order that is given, and can change much with that order."], "caution": "The crystal's structure or ground state is in some doubt; see the notes after the results.", "structure": {"cell": {"a": 9.353, "b": 5.343, "c": 11.412, "beta": 106.08}, "sites": [["La", "2e", 0.0546, 0.25, 0.3957], ["Y", "2e", 0.2461, 0.25, 0.0016], ["Y", "2e", 0.4564, 0.25, 0.6076], ["Y", "2e", 0.6491, 0.25, 0.2035], ["Mg", "2e", 0.149, 0.25, 0.7097], ["Mg", "2e", 0.348, 0.25, 0.2964], ["Mg", "2e", 0.5528, 0.25, 0.9032], ["Mg", "2e", 0.7436, 0.25, 0.5068], ["Mg", "2e", 0.8502, 0.25, 0.8057], ["Mg", "2e", 0.948, 0.25, 0.0956]], "relaxed_in": "r²SCAN", "starting_structure": "a calculated one from the Alexandria database"}, "values": {"plasma_frequency_eV": 2.01, "rms_fermi_velocity_1e5_m_per_s": 2.31, "resistivity_times_mean_free_path_1e-16_ohm_m2": 30.8, "lowest_plasma_frequency_eV": 1.89, "highest_plasma_frequency_eV": 2.1, "resistivity_times_mean_free_path_along_best_axis_1e-16_ohm_m2": 27.8, "resistivity_times_mean_free_path_along_worst_axis_1e-16_ohm_m2": 34.9, "spin_polarisation_of_current_percent": 3}, "ground_state": {"method": "r²SCAN", "program": "dft", "energy_above_hull_meV_per_atom": 41, "magnetic_order": "ferromagnetic", "kind_of_order_is_decided_in_this_method": false}, "notes_on_the_results": {"notes": ["The plasma frequency is 2.10 eV at 5° from a, 2.03 along b and 1.89 at 5° from the normal to the ab plane, with a root mean square of 2.01.", "The resistivity times λ is 27.8 × 10⁻¹⁶ Ω m² at 4° from a, 30.5 along b and 34.9 at 4° from the normal to the ab plane, with a harmonic mean of 30.8.", "The mean plasma frequency is 1.44 eV for the majority spin and 1.40 eV for the minority spin, which add in squares. In these sums the two spins have 0.44 and 0.35 states per eV and atom, with root-mean-square velocities of 2.23 and 2.41 × 10⁵ m/s. With one relaxation time, the current's spin polarisation is 3%, in favour of the majority spin.", "The remaining notes are on the crystal's structure and ground state.", "The magnetic order is undecided, since the lowest states are too close to rank with confidence. DFT often gives a metal weak moments that the real one lacks, so this one's may not be real."]}, "run_times": {"this_property": ["r²SCAN single point with band energies, 13 runs (20 atoms, 192 k-points, spin-polarised): from 71 s (bands at 44 k-points) to 4.1 min (bands at 320 k-points) on 16 vCPUs, summing to 29 min.", "BoltzTraP2, band interpolation and Boltzmann transport, 5 runs (20 atoms, 23 bands): from 5 s (109 irreducible k-points) to 43 s (2,158 irreducible k-points) on 4 vCPUs (AMD EPYC), summing to 71 s.", "Together these used 7.7 vCPU-hours."]}}